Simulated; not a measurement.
{"formula": "Sr3CaHf4O12", "space_group": "Pm", "property": "dielectric response", "method": {"name": "r²SCAN perturbation theory, at 0 K", "program": "dft", "known_error": "In our tests against measurements, in r²SCAN, electronic permittivities under 5, in transition metals' compounds, were typically 10% off (4 crystals), and static ones from 20 to 40 were 16% off (20, mostly measured at room temperature)."}, "notes": ["The indices and the reflectance, at normal incidence, hold well below the gap and above the vibrations, and the polarisability is by Clausius and Mossotti's relation. A single permittivity is a mean over directions, and the single index and the reflectance follow from the mean electronic permittivity. The principal indices are listed lowest first, and the birefringence is their spread.", "Tensors have x along a and y in the plane of a and b, and a Born tensor is that of the atom at its site's listed position, with a row for each direction of the field. An element's sites are numbered in the structure's order.", "The listed frequencies are harmonic, at Γ and transverse, with each degenerate set given once. Stability away from Γ wasn't calculated.", "The static permittivity is for a cell that keeps its shape, so it leaves out any part from a piezoelectric strain.", "The values leave out spin–orbit coupling.", "The remaining notes are on the crystal's structure and ground state.", "The gap in r²SCAN is typically 20 to 30% too narrow, by our tests."], "structure": {"cell": {"a": 5.718, "b": 8.121, "c": 5.782, "beta": 90.16}, "sites": [["Sr", "1a", 0, 0, 0], ["Sr", "1a", 0.4846, 0, 0.507], ["Sr", "1b", 0.4981, 0.5, 0.4436], ["Ca", "1b", 0.9856, 0.5, 0.9306], ["Hf", "2c", 0.4928, 0.2525, 0.9738], ["Hf", "2c", 0.9938, 0.2519, 0.4712], ["O", "1a", 0.5635, 0, 0.9655], ["O", "1a", 0.9202, 0, 0.4485], ["O", "1b", 0.0655, 0.5, 0.5124], ["O", "1b", 0.3994, 0.5, 0.9856], ["O", "2c", 0.2092, 0.2093, 0.757], ["O", "2c", 0.2846, 0.2158, 0.2631], ["O", "2c", 0.7085, 0.2872, 0.6882], ["O", "2c", 0.7877, 0.3009, 0.1794]], "relaxed_in": "r²SCAN", "starting_structure": "a calculated one from the Materials Project"}, "values": {"static_permittivity": 29.7, "electronic_permittivity": 4.08, "ionic_permittivity": 25.6, "refractive_index": 2.02, "principal_refractive_indices": [2.016, 2.019, 2.028], "birefringence": 0.012, "reflectance_below_the_gap": 0.114, "electronic_polarisability_Å3_per_formula_unit": 32.5, "static_permittivity_tensor": [[27.3, 0, 1.9], [0, 32.9, 0], [1.9, 0, 29.0]], "electronic_permittivity_tensor": [[4.1, 0, -0.02], [0, 4.06, 0], [-0.02, 0, 4.08]], "born_charges_e": [{"site": "Sr1", "mean": 2.48, "tensor": [[2.56, 0, -0.16], [0, 2.42, 0], [-0.15, 0, 2.47]]}, {"site": "Sr2", "mean": 2.47, "tensor": [[2.51, 0, 0.1], [0, 2.45, 0], [0.11, 0, 2.44]]}, {"site": "Sr3", "mean": 2.48, "tensor": [[2.53, 0, 0.08], [0, 2.47, 0], [0.11, 0, 2.43]]}, {"site": "Ca", "mean": 2.46, "tensor": [[2.51, 0, -0.14], [0, 2.41, 0], [-0.16, 0, 2.46]]}, {"site": "Hf1", "mean": 5.59, "tensor": [[5.6, 0.4, -0.31], [-0.33, 5.57, 0.08], [0.15, 0.1, 5.6]]}, {"site": "Hf2", "mean": 5.6, "tensor": [[5.61, -0.43, 0.25], [0.24, 5.6, 0.21], [-0.21, 0.04, 5.59]]}, {"site": "O1", "mean": -2.69, "tensor": [[-1.99, 0, -0.01], [0, -4.31, 0], [-0.06, 0, -1.78]]}, {"site": "O2", "mean": -2.69, "tensor": [[-1.98, 0, 0.04], [0, -4.29, 0], [0.08, 0, -1.8]]}, {"site": "O3", "mean": -2.7, "tensor": [[-1.96, 0, 0.01], [0, -4.36, 0], [0.08, 0, -1.78]]}, {"site": "O4", "mean": -2.67, "tensor": [[-1.97, 0, -0.03], [0, -4.27, 0], [-0.1, 0, -1.77]]}, {"site": "O5", "mean": -2.7, "tensor": [[-3.08, -0.03, -1.21], [-0.02, -1.88, 0.09], [-1.23, 0.07, -3.13]]}, {"site": "O6", "mean": -2.7, "tensor": [[-3.08, 0, 1.22], [0.01, -1.86, 0.07], [1.28, 0.06, -3.16]]}, {"site": "O7", "mean": -2.7, "tensor": [[-3.11, 0.01, 1.25], [0, -1.86, 0.09], [1.25, 0.06, -3.12]]}, {"site": "O8", "mean": -2.66, "tensor": [[-3.04, 0, -1.15], [-0.01, -1.83, 0.07], [-1.19, 0.08, -3.11]]}], "infrared_active_frequencies_cm-1": [88, 94, 95, 100, 108, 111, 112, 116, 132, 133, 141, 142, 150, 159, 162, 165, 171, 174, 189, 193, 198, 202, 206, 214, 220, 226, 237, 242, 247, 272, 281, 286, 297, 299, 306, 319, 332, 338, 352, 368, 407, 419, 424, 445, 454, 493, 503, 517, 521, 528, 539, 579, 588, 589, 742, 782, 808], "permittivity_that_each_adds": [0.12, 0.97, 0.64, 1.08, 0.14, 0.01, 0.12, 1.01, 1.66, 0.08, 0.0, 0.8, 0.66, 0.01, 0.39, 0.78, 0.07, 0.79, 2.2, 2.22, 0.42, 0.19, 0.76, 0.18, 3.25, 0.39, 0.95, 0.35, 0.92, 0.06, 0.72, 0.65, 1.09, 0.07, 0.0, 0.28, 0.04, 0.0, 0.01, 0.01, 0.0, 0.0, 0.0, 0.03, 0.0, 0.0, 0.0, 0.53, 0.15, 0.36, 0.46, 0.0, 0.0, 0.0, 0.0, 0.0, 0.0], "other_optical_frequencies_cm-1": [], "highest_polar_longitudinal_frequency_cm-1": 808}, "ground_state": {"method": "r²SCAN", "program": "dft", "energy_above_hull_meV_per_atom": 8, "magnetic_order": "none"}, "notes_on_the_results": {"notes": ["Of the 25.6 that the ions add to the mean permittivity, 3.25 comes from the vibration at 220 cm⁻¹ (kinetic energy 62% O, 21% Hf and 13% Ca), 2.22 from that at 193 cm⁻¹ (60% Hf and 29% O) and 2.20 from that at 189 cm⁻¹ (57% Hf and 28% O). The lowest vibration that adds 0.1 or more is at 88 cm⁻¹ (67% Hf, 16% Sr and 14% O), and adds 0.12. The polar vibrations' mean frequency, weighted by what each adds and taken over inverse squares, is 164 cm⁻¹.", "The lowest optical vibration's kinetic energy is 67% Hf, 16% Sr and 14% O, and the highest one's 100% O."]}, "run_times": {"this_property": ["r²SCAN DFPT Γ-point phonons, permittivity and Born charges with their ground state (20 atoms, 36 k-points, further k-points of its own for the field's response): 1.8 min on 16 vCPUs (Intel Xeon)."]}}